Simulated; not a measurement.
{"formula": "Mg6PtCu5", "space_group": "Cmmm", "property": "optical response and colour of a metal", "method": {"name": "r²SCAN", "program": "dft", "known_error": "In our tests on 21 metals, its reflectance near 633 nm missed the measured one by 4 percentage points in the median, but by 19 to 28 in copper, TiN and AuAl₂, and in an earlier test by 38 in VN."}, "notes": ["The spectrum is that of independent particles, without local fields or spin–orbit coupling. The free electrons' damping isn't calculated, but taken as 0.1 eV. The transitions between bands are smeared by 0.1 eV, and their lifetimes, which would smooth peaks and dips, are left out.", "A reflectance is a flat surface's at normal incidence, and the colour is that of its mirror reflection in daylight. They and ε are means over polarisations. The film is free-standing and has that mean ε, and the sunlight is AM1.5G. The sphere is far smaller than the wavelength, and a value for a range is a mean over photon energy.", "r²SCAN puts the filled d bands of Cu too high, so any transitions from them begin too low, in a true metal by some tenths of an eV.", "The lowest plasmon is taken as the first energy at which ε₁ rises through zero with an ε₂ under 2, or under 5 if that zero is sharp. The strongest peak of energy loss can lie far higher. Over 8 eV ε₁ often grazes zero, so the plasmon can be many eV wide, and another zero could have counted. Its energy hasn't been tested against measurement."], "structure": {"cell": {"a": 4.42, "b": 13.287, "c": 6.231}, "sites": [["Mg", "4k", 0, 0, 0.2502], ["Mg", "8n", 0, 0.3335, 0.2494], ["Pt", "2b", 0.5, 0, 0], ["Cu", "2c", 0.5, 0, 0.5], ["Cu", "4i", 0, 0.1659, 0], ["Cu", "4j", 0, 0.1672, 0.5]], "relaxed_in": "r²SCAN", "starting_structure": "a calculated one from the Alexandria database"}, "values": {"unscreened_plasma_energy_of_free_electrons_eV": 7.4, "least_unscreened_plasma_energy_over_polarisations_eV": 7.24, "polarisation_of_plasmon_and_onset": "none, as they are those of the mean ε", "lowest_plasmon_eV": 12.1, "interband_onset_eV": null, "reflectance_percent": {"450 nm": 75, "550 nm": 78, "633 nm": 78, "650 nm": 77}, "permittivity_at_633_nm": {"ε1": -19, "ε2": 15}, "interband_ε2": {"0.5 eV": 70, "0.75 eV": 33, "1 eV": 26, "1.25 eV": 16, "1.5 eV": 16, "2 eV": 14, "3 eV": 5.4, "5 eV": 4.1}, "plasmonic_quality_−ε1/ε2_at_633_nm": 1.3, "colour_CIELAB": {"L*": 91, "a*": -1, "b*": 2, "C*": 3}, "sunlight_absorbed_by_an_opaque_piece_percent": 18, "daylight_through_a_10_nm_film_percent": 27, "width_of_hyperbolic_range_eV": 0.0, "absorption_of_a_small_sphere_in_water_um2_per_um3": {"400 to 700 nm": 16, "700 to 1350 nm": 2.4}, "mean_interband_ε2_from_800_to_2500_nm": 28}, "ground_state": {"method": "r²SCAN", "program": "dft", "energy_above_hull_meV_per_atom": 75, "magnetic_order": "none"}, "notes_on_the_results": {"notes": ["The free electrons' plasma energy is 7.40 eV (7.6 along a, 7.4 along b and 7.2 along c). With the transitions between bands, the lowest plasmon lies at 12.10 eV, where the mean ε₁ rises through zero and ε₂, with the free electrons' part, is 1.1.", "The mean ε₂ of the transitions between bands is already over 1 at 0.3 eV, the lowest energy that is looked at, so no onset is given. A clear window, in which it stays under 1 just above the plasmon, is looked for only where the plasmon lies under 5 eV.", "The absorption of a small sphere of it in water has no strong, clear peak between 0.5 and 5 eV, but rises to 127 μm² per μm³ by 5 eV. The sphere's plasmon needs ε₁ near −3.5 and a small ε₂.", "The remaining notes are on the crystal's structure and ground state.", "The crystal's relaxation began in space group P2/m with 12 atoms in the primitive cell, and ended within 0.03 Å of the higher symmetry of space group Cmmm."]}, "run_times": {"this_property": ["r²SCAN single point with independent-particle optics (12 atoms, 350 k-points, 150 bands, k·p interpolation between the k-points): 76 s on 16 vCPUs (Intel Xeon)."]}}